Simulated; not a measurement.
{"formula": "Ag2Al3", "space_group": "P1", "property": "electric field gradients and quadrupole couplings", "method": {"name": "r²SCAN", "program": "dft", "known_error": "In our tests on 74 crystals, 83 quadrupole couplings of various elements lay typically 10% from the measured ones, and within 25% four times in five, though small ones can be far off."}, "notes": ["The gradients are for atoms at rest. Vzz is the tensor's principal value of largest size. A coupling is the size of eQVzz/h, for the isotope's tabulated quadrupole moment Q (Stone, IAEA, INDC(NDS)-0833, 2021). A site's number counts its element's sites in the structure's order."], "caution": "Some of these results are doubtful; see the notes after them.", "structure": {"cell": {"a": 4.903, "b": 4.926, "c": 7.57, "alpha": 84.26, "beta": 71.27, "gamma": 71.39}, "sites": [["Ag", "1a", 0, 0, 0], ["Ag", "1a", 0.1021, 0.4996, 0.7969], ["Ag", "1a", 0.3936, 0.0003, 0.2133], ["Ag", "1a", 0.8907, 0.5001, 0.2187], ["Al", "1a", 0.1964, -0.0001, 0.6076], ["Al", "1a", 0.2976, 0.5, 0.4051], ["Al", "1a", 0.4963, 0.5001, 0.0078], ["Al", "1a", 0.5977, -0.0003, 0.8058], ["Al", "1a", 0.6949, 0.5, 0.6105], ["Al", "1a", 0.7964, 1.0003, 0.4076]], "relaxed_in": "r²SCAN", "starting_structure": "a calculated one from the Alexandria database"}, "values": {"sites": {"Ag1": {"Vzz_1e21_V_per_m2": 0.88, "asymmetry": 0.32}, "Ag2": {"Vzz_1e21_V_per_m2": null}, "Ag3": {"Vzz_1e21_V_per_m2": -1.95, "asymmetry": 0.12}, "Ag4": {"Vzz_1e21_V_per_m2": -1.87, "asymmetry": 0.41}, "Al1": {"Vzz_1e21_V_per_m2": -0.41, "asymmetry": 0.37, "Vzz_axis": "at 78° to its shortest bond (to Ag)", "isotope": "27Al", "quadrupole_coupling_size_MHz": 1.46, "highest_NQR_line_MHz": 0.426}, "Al2": {"Vzz_1e21_V_per_m2": -0.22, "asymmetry": 0.33, "Vzz_axis": "at 22° to its shortest bond (to Ag)", "isotope": "27Al", "quadrupole_coupling_size_MHz": 0.77, "highest_NQR_line_MHz": 0.226}, "Al3": {"Vzz_1e21_V_per_m2": 0.51, "asymmetry": 0.41, "Vzz_axis": "at 85° to its shortest bond (to Al)", "isotope": "27Al", "quadrupole_coupling_size_MHz": 1.8, "highest_NQR_line_MHz": 0.524}, "Al4": {"Vzz_1e21_V_per_m2": -0.33, "asymmetry": 0.77, "Vzz_axis": "at 41° to its shortest bond (to Ag)", "isotope": "27Al", "quadrupole_coupling_size_MHz": 1.17, "highest_NQR_line_MHz": 0.321}, "Al5": {"Vzz_1e21_V_per_m2": -0.28, "asymmetry": 0.16, "Vzz_axis": "at 63° to its shortest bond (to Ag)", "isotope": "27Al", "quadrupole_coupling_size_MHz": 0.978, "highest_NQR_line_MHz": 0.292}, "Al6": {"Vzz_1e21_V_per_m2": -0.12, "asymmetry": 0.9, "Vzz_axis": "at 77° to its shortest bond (to Ag)", "isotope": "27Al", "quadrupole_coupling_size_MHz": 0.44, "highest_NQR_line_MHz": 0.118}}}, "ground_state": {"method": "r²SCAN", "program": "dft", "energy_above_hull_meV_per_atom": 48, "magnetic_order": "none"}, "notes_on_the_results": {"notes": ["In 10²¹ V/m², Vzz comes out as −0.27 (asymmetry 0.16) at Ag2. That isn't given as a value, since it changes much with the k-points.", "At Al1, a coarser mesh of k-points changes the gradient by 6%.", "At Al2, a coarser mesh of k-points changes the gradient by 10%.", "At Al3, a coarser mesh of k-points changes the gradient by 5%.", "At Al5, a coarser mesh of k-points changes the gradient by 8%.", "At Al6, a coarser mesh of k-points changes the gradient by 16%.", "By Löwdin's projections, Al1's p orbital along the axis of Vzz holds 0.70 electrons, and the two across it 0.78 each on average; Al3's p orbital along the axis of Vzz holds 0.85 electrons, and the two across it 0.82 each on average; Al4's p orbital along the axis of Vzz holds 0.75 electrons, and the two across it 0.79 each on average. These counts move charge from anions to cations, so they compare only between sites with like neighbours, and to about 0.03 electron. In our tests an imbalance of under 0.2 electron followed the gradient poorly.", "At Ag1, Ag3 and Ag4, a coarser mesh of k-points may change the gradient by up to a quarter, or by 0.04 × 10²¹ V/m² where it is small.", "Where the asymmetry is near 1, Vzz's sign and axis say little.", "The remaining notes are on the crystal's structure and ground state.", "The crystal's structure is within 0.1 Å of space group C2.", "Another structure of this formula, one from Alexandria in space group Immm, lies 25 meV per atom below the crystal."]}, "run_times": {"this_property": ["r²SCAN single point with electric field gradients, 2 runs (10 atoms): 22 s (1,352 k-points) and 91 s (2,890 k-points) on 16 vCPUs.", "r²SCAN single point (10 atoms, 594 k-points): 35 s on 16 vCPUs (Intel Xeon).", "Together these used 39 vCPU-minutes."]}}